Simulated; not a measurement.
{"formula": "HfAuGa2", "space_group": "P4/mmm", "property": "orbital make-up of the electronic states", "method": {"name": "r²SCAN, with Löwdin's projections of the states", "program": "our DFT code", "known_error": "In our tests on 61 crystals, our DFT code and VASP agreed within 0.05 eV on a centre and 1 point on a share nine times in ten, but another choice of orbitals often changes a share by 10 to 60% of itself, and typically moves a centre by 0.1 eV, or by 0.3 for an early metal's d and 0.7 for a metal's p."}, "notes": ["Our DFT code projects the states on free atoms' orbitals, made orthogonal by Löwdin's method, and our own script averages over energy, so counts and shares are approximate.", "A shell's centre is the mean energy of the middle 80% of its filled states, over all its element's atoms, and its marks are the means around their 10% and 90% points. Its count includes its share of the bonds, so a formally empty shell has one too.", "Energies are from the Fermi level, and states are counted down to −12 eV, or −17 for Hf 5d, Ga 4s and Ga 4p. A shell may have gaps between its marks, so its centre is a mean and needn't be a level. Weight in a distant band can pull a mark far out, and the centre too.", "Densities of states are of both spins, and are converged to about 5%, except beside narrow peaks and in dips. Those at the Fermi level are averaged over about 0.1 eV, so beside a steep edge they take in its tail.", "The rest of the states lies in shells that aren't named, such as most elements' outer s, or in no orbital, as between the atoms. Most metals' empty p shells aren't projected on, so their neighbours' counts and shares take in part of that weight.", "These states are calculated without spin–orbit coupling, which would split Au 5d and Hf 5d."], "structure": {"cell": {"a": 4.163, "c": 3.956}, "sites": [["Hf", "1a", 0, 0, 0], ["Au", "1c", 0.5, 0.5, 0], ["Ga", "2e", 0, 0.5, 0.5]], "relaxed_in": "r²SCAN", "starting_structure": "a calculated one from the Open Quantum Materials Database"}, "values": {"filled_shells": {"Hf 5d": {"electrons_per_atom": 3.3, "centre_eV": -2.71, "lower_mark_eV": -7.1, "upper_mark_eV": -0.4}, "Au 5d": {"electrons_per_atom": 9.5, "centre_eV": -5.31, "lower_mark_eV": -6.5, "upper_mark_eV": -3.3}, "Ga 4s": {"electrons_per_atom": 1.1, "centre_eV": -6.75, "lower_mark_eV": -9.9, "upper_mark_eV": -2.2}, "Ga 4p": {"electrons_per_atom": 2.2, "centre_eV": -3.94, "lower_mark_eV": -8.3, "upper_mark_eV": -0.9}}, "states_at_the_fermi_level_per_eV_per_atom": 0.32, "mean_states_per_eV_per_atom_in_ranges_from_the_fermi_level": {"−1.5 to 0 eV": 0.43, "−0.3 to 0 eV": 0.35, "0 to 0.3 eV": 0.29, "0 to 1.5 eV": 0.34}, "shares_at_the_fermi_level_percent": {"Hf 5d": 57, "Ga 4p": 25, "Au 5d": 9, "Ga 4s": 3, "the rest": 7}, "states_at_the_fermi_level_per_eV_per_atom_of_its_element": {"Hf 5d": 0.72, "Au 5d": 0.12, "Ga 4s": 0.016, "Ga 4p": 0.16}}, "ground_state": {"method": "r²SCAN", "program": "our DFT code", "energy_above_hull_meV_per_atom": 19, "magnetic_order": "none"}, "notes_on_the_results": {"notes": ["Within 1.5 eV of the Fermi level the density of states, per eV and atom and averaged over about 0.1 eV, is highest (0.68) at the lower end of that range. Within 1.5 eV of the Fermi level it is lowest (0.25) at +1.00 eV."]}, "run_times": {"this_property": ["Our DFT code, r²SCAN single point with density of states (4 atoms, 9×9×9 k-mesh, 4,352-point k-mesh for the density of states): 25 s on 4 vCPUs (AMD EPYC)."]}}